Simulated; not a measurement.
{"formula": "K2SrNp2O7", "space_group": "I4/mmm", "property": "orbital make-up of the electronic states", "method": {"name": "r²SCAN+U (U = 1 eV on Np), with Löwdin's projections of the states", "program": "dft", "known_error": "We haven't tested it with a U on an f shell, and without a U another choice of orbitals often changes a share by 10 to 60% of itself, and typically moves a centre by 0.1 eV, or by 0.3 for an early metal's d and 0.7 for a metal's p."}, "notes": ["The DFT code projects the states on free atoms' orbitals, made orthogonal by Löwdin's method, and our own script averages over energy, so counts and shares are approximate.", "A shell's centre is the mean energy of the middle 80% of its filled states, over all its element's atoms, and its marks are the means around their 10% and 90% points. Its count includes its share of the bonds, so a formally empty shell has one too.", "What a shell has below the lowest energy that is counted, as in the 2s bands of N, O and F, is left out, so its count can be short.", "Energies are from the valence-band top, and states are counted down to −12 eV, or −17 for K 3p. A shell may have gaps between its marks, so its centre is a mean and needn't be a level. Weight in a distant band can pull a mark far out, and the centre too.", "The U lowers the filled states of the shell that it acts on and raises the empty ones, so these figures depend on its size.", "In reality the 5f states of Np are much changed by spin–orbit coupling and by correlation, which are left out, so their figures are only a rough guide.", "The shares of the highest filled and the lowest empty state are means over any states that are degenerate with them. Those within 0.3 eV can differ, since a flatter band nearby can outweigh that state.", "The rest of the states lies in shells that aren't named, such as most elements' outer s, or in no orbital, as between the atoms. Most metals' empty p shells aren't projected on, so their neighbours' counts and shares take in part of that weight.", "The empty d shell of Sr is projected on for the shares, and not for the counts.", "The d shells of Sr and Np are wide enough to take in part of the neighbours' states, so their weight in the filled states can be too high.", "The remaining notes are on the crystal's structure and ground state.", "The ground state's moments on neptunium are the spins alone, without the orbital moments that spin–orbit coupling brings. The real moments on neptunium, and their order, may be quite different, or they may vanish.", "With spin–orbit coupling a gap in r²SCAN+U is usually too narrow, so it needn't be nearer the real one than the gap without.", "r²SCAN+U can choose the wrong magnetic order, or give one to a crystal that really has none."], "caution": "The crystal's structure or ground state is in some doubt; see the notes after the results.", "values": {"filled_shells": {"K 3p": {"electrons_per_atom": 6.0, "centre_eV": -13.83, "lower_mark_eV": -13.9, "upper_mark_eV": -13.7}, "Np 6d": {"electrons_per_atom": 1.6, "centre_eV": -4.41, "lower_mark_eV": -5.3, "upper_mark_eV": -3.2}, "Np 5f": {"electrons_per_atom": 3.6, "centre_eV": -2.05, "lower_mark_eV": -3.9, "upper_mark_eV": -0.4}, "O 2p": {"electrons_per_atom": 4.8, "centre_eV": -3.38, "lower_mark_eV": -5.0, "upper_mark_eV": -2.1}}, "shares_within_0.3_eV_of_the_valence_band_top_percent": {"Np 5f": 73, "O 2p": 23, "Sr 4d": 1, "Np 6d": 1, "the rest": 2}, "shares_within_0.3_eV_of_the_conduction_band_bottom_percent": {"Np 5f": 88, "O 2p": 7, "Np 6d": 2, "Sr 4d": 1, "the rest": 2}, "shares_of_the_highest_filled_state_percent": {"Np 5f": 71, "O 2p": 25, "Sr 4d": 2, "the rest": 1}, "shares_of_the_lowest_empty_state_percent": {"Np 5f": 95, "O 2p": 2, "Np 6d": 1, "Sr 4d": 1, "the rest": 2}}, "structure": {"cell": {"a": 4.344, "c": 21.713}, "sites": [["K", "4e", 0, 0, 0.1906], ["Sr", "2a", 0, 0, 0], ["Np", "4e", 0, 0, 0.4025], ["O", "2b", 0, 0, 0.5], ["O", "4e", 0, 0, 0.3122], ["O", "8g", 0, 0.5, 0.0854]], "relaxed_in": "r²SCAN+U (U = 1 eV on Np)", "starting_structure": "a calculated one from the Alexandria database"}, "ground_state": {"method": "r²SCAN+U", "program": "dft", "energy_above_hull_meV_per_atom": 48, "magnetic_order": "antiferromagnetic"}, "notes_on_the_results": {"notes": ["The highest energy at which K 3p holds most of the states is −13.66 eV, and the next band begins 8.15 eV above that.", "The remaining notes are on the crystal's structure and ground state.", "An order of the f orbitals strains the crystal by up to 0.3% and shifts atoms by up to 0.06 Å, which is averaged out in the structure that is given.", "The electrons with a U may settle in several states, and this is the lowest that a search found in this cell."]}, "run_times": {"this_property": ["r²SCAN+U single point with density of states, 2 runs (12 atoms, 108 k-points, 845-point k-mesh for the density of states, spin-polarised): 3.2 to 4.2 min each on 16 vCPUs (Intel Xeon).", "Of these, the runs added for the analysis of the shells (methods run: r²SCAN+U) used 67 vCPU-minutes.", "Of these, the runs added for the analysis of the band edges (methods run: r²SCAN+U) used 51 vCPU-minutes.", "A calculation may also rest on runs that weren't added for it."]}}